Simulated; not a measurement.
{"formula": "Bi2VO5", "space_group": "Ama2", "property": "refractive index and optical absorption", "method": {"name": "r²SCAN+U by independent particles, moved to HSE06's gap, without excitons, local fields, phonons or spin–orbit coupling", "program": "dft", "known_error": "We have no test on magnets, and in our tests on 54 other crystals with direct gaps over 1.2 eV, it missed the refractive index measured below the gap by 3% on average."}, "notes": ["HSE06 can hold up moments and open a false gap in a compound that is really a metal, as many with one d electron or a mixed valence are.", "The onsets share the error of HSE06's gap. In our tests on seven magnetic oxides of Ti or V, HSE06's gap was 0.9 to 2.2 eV wider than the measured one.", "The remaining notes are on the crystal's structure and ground state.", "r²SCAN+U can choose the wrong magnetic order, or give one to a crystal that really has none.", "A U can give moments to a compound with one d electron that really has none, as it does the metal SrVO₃, and VO₂, whose ions really pair.", "With a U, an order of the d orbitals can distort a crystal far more than it really does."], "caution": "Some of these results are doubtful; see the notes after them.", "structure": {"cell": {"a": 5.407, "b": 15.204, "c": 16.37}, "sites": [["Bi", "4b", 0.25, 0.0754, 0], ["Bi", "4b", 0.25, 0.0792, 0.3237], ["Bi", "4b", 0.25, 0.1043, 0.6643], ["Bi", "4b", 0.25, 0.412, 0.6656], ["Bi", "4b", 0.25, 0.4143, 0.3231], ["Bi", "4b", 0.25, 0.4181, 0.9978], ["V", "4b", 0.25, 0.2494, 0.4999], ["V", "4b", 0.25, 0.2525, 0.8414], ["V", "4b", 0.25, 0.2641, 0.1622], ["O", "4a", 0, 0, 0.0823], ["O", "4a", 0, 0, 0.2404], ["O", "4a", 0, 0, 0.4023], ["O", "4a", 0, 0, 0.5685], ["O", "4a", 0, 0, 0.7539], ["O", "4a", 0, 0, 0.9208], ["O", "4b", 0.25, 0.1542, 0.1646], ["O", "4b", 0.25, 0.3552, 0.5173], ["O", "4b", 0.25, 0.3567, 0.7985], ["O", "8c", 0.0032, 0.1979, 0.577], ["O", "8c", 0.0026, 0.2452, 0.4102], ["O", "8c", 0.0073, 0.3059, 0.2413]], "relaxed_in": "r²SCAN+U (U = 1 eV on V)", "starting_structure": "a calculated one from the Materials Project"}, "values": {"refractive_index_at_long_wavelengths": 2.35, "electronic_permittivity": 5.54, "refractive_index_at_589_nm": 2.52, "refractive_index_at_589_nm_by_polarisation": {"along a": 2.55, "along b": 2.43, "along c": 2.57}, "birefringence_at_long_wavelengths": 0.051, "birefringence_at_589_nm": 0.134, "abbe_number": null, "onset_of_direct_absorption_at_1_per_μm_eV": 2.29, "onset_above_band_gap_eV": 0.25, "onset_of_direct_absorption_at_10_per_μm_eV": 4.38, "direct_absorption_at_589_nm_per_μm": 0.02, "efficiency_of_an_ideal_solar_cell_0.5_μm_thick_by_direct_absorption_percent": 15.7}, "ground_state": {"method": "r²SCAN+U", "program": "dft", "energy_above_hull_meV_per_atom": 112, "magnetic_order": "ferromagnetic", "kind_of_order_is_decided_in_this_method": false}, "notes_on_the_results": {"notes": ["Every transition is moved up by 1.26 eV, which makes the least direct gap 2.07 eV, as in HSE06. That is also its band gap, to within 0.02 eV.", "The transition across r²SCAN+U's least direct gap, at Γ, is forbidden or nearly so: its Kane energy 2|p|²/m is under 0.01 eV. The first transition at that point whose mean Kane energy is 1 eV or more lies 2.51 eV higher.", "Some polarisation reaches 1 per μm at 2.19 eV, and at 2.32 eV all of them do, a spread of 0.13 eV. By axis, it is first reached at 2.19 eV along a, 2.31 eV along b and 2.32 eV along c. In between, the strongest absorption falls back to 1.8 per μm, at 2.31 eV.", "Up to 9 eV, the mean ε₂, smoothed by 0.1 eV, has peaks of 1.2 at 2.9 eV and 8.9 at 8.2 eV.", "Light of 589 nm lies above the direct gap, so the index there is the real part of a complex one, which we haven't tested and which can change fast with the wavelength. The mean index rises by 0.0483 from 656 to 486 nm, for an Abbe number of 31.5, which doesn't count, since the crystal absorbs at or near those wavelengths.", "Sunlight (AM1.5G) offers 13.6 mA/cm² above the band gap of 2.05 eV, of which a film 500 nm thick on a mirror, with no reflection at its front, absorbs 9.8. With only the radiative loss of a perfect absorber with that gap, a film's efficiency would be 15.7%. That is as uncertain as the absorption near the edge.", "The shift exceeds the gap that it corrects, so the strength of the absorption near the edge is uncertain. Where that absorption is strong, the index is uncertain too, even at long wavelengths. In a magnet one shift for all transitions is crude, and those within an ion's own shell, which colour many such crystals, are missing. If p, d or f levels of Bi form a band edge, spin–orbit coupling mixes them, which can brighten a weak or forbidden transition, though not one that parity forbids, and can shrink the spread between polarisations.", "The remaining notes are on the crystal's structure and ground state.", "The crystal's relaxation began in space group Cmcm with 48 atoms in the primitive cell, and didn't keep that symmetry.", "The magnetic order is undecided, since an order that lay near or below parallel spins in rougher runs has no final run on this structure.", "The ground state's band edges weren't searched for again with spin–orbit coupling, so its gap with that may be too wide."]}, "run_times": {"this_property": ["HSE06 single point with band energies (48 atoms, 12 k-points, bands at 4 k-points, spin-polarised): 2.2 min on 32 vCPUs (AMD EPYC).", "r²SCAN+U single point with independent-particle optics (48 atoms, 64 k-points, 395 bands, k·p interpolation between the k-points, spin-polarised): 4.4 min on 16 vCPUs (AMD EPYC).", "r²SCAN+U single point with independent-particle optics (48 atoms, 64 k-points, 1 k-point for the optics, 91 empty bands, spin-polarised): 4.1 min on 16 vCPUs (AMD EPYC).", "Together these used 3.4 vCPU-hours."]}}